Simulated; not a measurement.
{"formula": "BaSrInNbO6", "space_group": "F-43m", "property": "orbital make-up of the electronic states", "method": {"name": "r²SCAN, with Löwdin's projections of the states", "program": "our DFT code", "known_error": "In our tests on 61 crystals, our DFT code and VASP agreed within 0.05 eV on a centre and 1 point on a share nine times in ten, but another choice of orbitals often changes a share by 10 to 60% of itself, and typically moves a centre by 0.1 eV, or by 0.3 for an early metal's d and 0.7 for a metal's p."}, "notes": ["Our DFT code projects the states on free atoms' orbitals, made orthogonal by Löwdin's method, and our own script averages over energy, so counts and shares are approximate.", "A shell's centre is the mean energy of the middle 80% of its filled states, over all its element's atoms, and its marks are the means around their 10% and 90% points. Its count includes its share of the bonds, so a formally empty shell has one too.", "What a shell has below the lowest energy that is counted, as in the 2s bands of N, O and F, is left out, so its count can be short.", "Energies are from the valence-band top, and states are counted down to −12 eV, or −17 for Ba 5p and In 5s. A shell may have gaps between its marks, so its centre is a mean and needn't be a level. Weight in a distant band can pull a mark far out, and the centre too.", "The shares of the highest filled and the lowest empty state are means over any states that are degenerate with them. Those within 0.3 eV can differ, since a flatter band nearby can outweigh that state.", "The rest of the states lies in shells that aren't named, such as most elements' outer s, or in no orbital, as between the atoms. Most metals' empty p shells aren't projected on, so their neighbours' counts and shares take in part of that weight.", "The empty d shells of Ba and Sr are projected on for the shares, and not for the counts.", "The d shells of Ba and Sr are wide enough to take in part of the neighbours' states, so their weight in the filled states can be too high.", "These states are calculated without spin–orbit coupling, which would split Ba 5p and In 5p.", "The remaining notes are on the crystal's structure and ground state.", "In a wide-gap oxide of Ti, V, Nb, Ta, Mo or W, the gap in r²SCAN is typically 0 to 15% below the measured edge of absorption, by our tests."], "values": {"filled_shells": {"Ba 5p": {"electrons_per_atom": 5.9, "centre_eV": -10.37, "lower_mark_eV": -10.5, "upper_mark_eV": -9.2}, "In 5s": {"electrons_per_atom": 0.5, "centre_eV": -5.31, "lower_mark_eV": -5.8, "upper_mark_eV": -3.6}, "In 5p": {"electrons_per_atom": 0.7, "centre_eV": -3.34, "lower_mark_eV": -5.2, "upper_mark_eV": -1.2}, "Nb 4d": {"electrons_per_atom": 2.6, "centre_eV": -3.36, "lower_mark_eV": -4.7, "upper_mark_eV": -2.4}, "O 2p": {"electrons_per_atom": 5.1, "centre_eV": -1.78, "lower_mark_eV": -4.1, "upper_mark_eV": -0.4}}, "shares_within_0.3_eV_of_the_valence_band_top_percent": {"O 2p": 96, "Sr 4d": 1, "Ba 5d": 1, "the rest": 2}, "shares_within_0.3_eV_of_the_conduction_band_bottom_percent": {"Nb 4d": 66, "O 2p": 19, "Ba 5d": 4, "Sr 4d": 4, "In 5p": 2, "the rest": 6}, "shares_of_the_highest_filled_state_percent": {"O 2p": 99, "the rest": 1}, "shares_of_the_lowest_empty_state_percent": {"Nb 4d": 71, "O 2p": 12, "Ba 5d": 7, "Sr 4d": 5, "the rest": 6}}, "structure": {"cell": {"a": 8.243}, "sites": [["Ba", "4a", 0, 0, 0], ["Sr", "4b", 0.5, 0.5, 0.5], ["In", "4c", 0.25, 0.25, 0.25], ["Nb", "4d", 0.75, 0.75, 0.75], ["O", "24g", 0.5096, 0.25, 0.25]], "relaxed_in": "r²SCAN", "starting_structure": "a calculated one from the Materials Project"}, "ground_state": {"method": "r²SCAN", "program": "our DFT code", "energy_above_hull_meV_per_atom": 23, "magnetic_order": "none"}, "notes_on_the_results": {"notes": ["The highest energy at which Ba 5p holds most of the states is −10.13 eV, and the next band begins 4.15 eV above that."]}, "run_times": {"this_property": ["Our DFT code, r²SCAN single point with density of states, 2 runs (10 atoms, 6×6×6 k-mesh, 12×12×12 k-mesh for the density of states): 9 to 18 s each on 16 vCPUs (AMD EPYC).", "Of these, the runs added for the analysis of the shells (methods run: r²SCAN) used 2.4 vCPU-minutes.", "Of these, the runs added for the analysis of the band edges (methods run: r²SCAN) used 4.8 vCPU-minutes.", "A calculation may also rest on runs that weren't added for it."]}}